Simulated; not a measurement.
{"formula": "CaBi2O(PO4)2", "space_group": "Pnma", "property": "spin–orbit splittings at the band edges", "method": {"name": "r²SCAN with spin–orbit coupling", "program": "dft", "known_error": "In our tests on 11 semiconductors with no atom heavier than tellurium, r²SCAN's split-off energies were typically 5% under the measured ones (in Carrier and Wei, arXiv:cond-mat/0403409), while its gaps are usually too narrow, and its spin splittings have had only one test against measurement (Sakano et al., arXiv:1205.3005)."}, "notes": ["The bands, and so the gap, were made self-consistent with spin–orbit coupling, with no atom moved.", "The crystal has an inversion, which with time reversal keeps every level twofold, so no band's spins are split.", "Coordinates of k are in the reciprocal axes of the conventional cell.", "The remaining notes are on the crystal's structure and ground state.", "With spin–orbit coupling a gap in r²SCAN is usually too narrow, so it needn't be nearer the real one than the gap without."], "caution": "The crystal's structure or ground state is in some doubt; see the notes after the results.", "values": {"r²SCAN_gap_without_the_coupling_eV": 3.07, "r²SCAN_gap_with_the_coupling_eV": 2.58, "valence_top_at": "Γ", "conduction_bottom_at": "zone-boundary point k = (0.5, 0, 0.5)", "valence_spin_splitting_meV": 0, "valence_spin_splitting_coefficient_α_eV_Å": 0, "conduction_spin_splitting_meV": 0, "conduction_spin_splitting_coefficient_α_eV_Å": 0}, "structure": {"cell": {"a": 15.967, "b": 7.074, "c": 7.006}, "sites": [["Ca", "4c", 0.2208, 0.25, 0.0738], ["Bi", "4a", 0, 0, 0], ["Bi", "4c", 0.1156, 0.25, 0.592], ["P", "4c", 0.3056, 0.25, 0.5775], ["P", "4c", 0.4167, 0.25, 0.0896], ["O", "4c", 0.0811, 0.25, 0.8887], ["O", "4c", 0.243, 0.25, 0.7483], ["O", "4c", 0.2497, 0.25, 0.3992], ["O", "4c", 0.4678, 0.25, 0.9061], ["O", "4c", 0.4807, 0.25, 0.2628], ["O", "8d", 0.1414, 0.5677, 0.0877], ["O", "8d", 0.141, 0.577, 0.6046]], "relaxed_in": "r²SCAN", "starting_structure": "a calculated one from the Materials Project"}, "ground_state": {"method": "r²SCAN", "program": "dft", "energy_above_hull_meV_per_atom": 70, "magnetic_order": "none"}, "notes_on_the_results": {"notes": ["Without the coupling, neither edge is a threefold level that lies clear of the other bands, so no split-off energy is given.", "The remaining notes are on the crystal's structure and ground state.", "The ground state's band edges weren't searched for again with spin–orbit coupling, so its gap with that may be too wide.", "Without spin–orbit coupling, a wide gap in r²SCAN of an oxide of Bi is typically within about 10% of the measured edge of absorption."]}, "run_times": {"this_property": ["r²SCAN+SOC single point with band energies (56 atoms, 18 k-points, with a search for the band edges over many further k-points): 68 s on 16 vCPUs (Intel Xeon)."]}}